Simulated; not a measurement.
{"formula": "CdAsP", "space_group": "I2_12_12_1", "property": "Seebeck coefficient against doping and temperature", "of": {"carriers": "holes"}, "method": {"name": "Boltzmann equation at a constant relaxation time, on r²SCAN's bands with spin–orbit coupling", "program": "The DFT code and BoltzTraP2 26.3.1", "known_error": "In our tests on 18 doped crystals with gaps under 1 eV in r²SCAN, it missed 76 measured coefficients by 24 μV/K in the median, and nine in ten by under 100."}, "notes": ["BoltzTraP2 interpolated the bands from 452 k-points that symmetry leaves distinct, and misses further points near the edges by about 1 meV.", "Each mass is that of one parabolic band with as many holes and the same conductivity or Seebeck coefficient. Those are of the holes alone, and count the undoped crystal's own among them.", "The values without an axis are for grains of all orientations side by side.", "While one sign of carrier conducts, the coefficient depends on how the relaxation time changes with energy, and not on its length. The second set of values has scattering in proportion to the density of states, which in doped crystals missed measurements by more, nearly always falling short, and sometimes had the wrong sign.", "The highest power factor is sought among the dopings of 10¹⁷ to 10²¹ per cm³ that give the coefficient the carriers' own sign, and leave the Fermi level within 0.5 eV of the gap.", "Doping only moves the Fermi level in the static crystal's bands, which is crude at 10²¹ per cm³. Phonon drag and polarons are left out, and whether the crystal can be so doped or so heated isn't calculated."], "caution": "Some of these results are doubtful; see the notes after them.", "structure": {"cell": {"a": 4.594, "b": 7.627, "c": 8.175}, "sites": [["Cd", "4a", 0.1351, 0, 0.25], ["As", "4b", 0.25, 0.5579, 0], ["P", "4c", 0, 0.25, 0.6711]], "relaxed_in": "r²SCAN", "starting_structure": "a calculated one from the Materials Project"}, "values": {"net_doping_per_cm3": [1e+18, 1e+19, 1e+20, 1e+21], "seebeck_coefficient_microvolt_per_K": {"300 K": [525, 329, 147, 36], "600 K": [612, 415, 223, 70], "900 K": [358, 461, 271, 102]}, "seebeck_coefficient_with_scattering_by_density_of_states_microvolt_per_K": {"300 K": [472, 278, 112, 13], "600 K": [560, 366, 178, 26], "900 K": [-93, 393, 218, 44]}, "seebeck_coefficient_by_axis_microvolt_per_K": {"a": {"300 K": [523, 326, 146, 36], "600 K": [610, 413, 221, 71], "900 K": [290, 458, 270, 102]}, "b": {"300 K": [524, 327, 144, 32], "600 K": [607, 410, 217, 64], "900 K": [453, 456, 264, 98]}, "c": {"300 K": [531, 335, 152, 39], "600 K": [620, 423, 230, 74], "900 K": [419, 469, 278, 105]}}, "conductivity_over_relaxation_time_1e18_per_ohm_m_s": {"300 K": [0.046, 0.46, 4.7, 44], "600 K": [0.046, 0.46, 4.6, 41], "900 K": [0.064, 0.44, 4.4, 38]}, "conductivity_over_relaxation_time_by_axis_1e18_per_ohm_m_s": {"a": {"300 K": [0.07, 0.7, 7.0, 64], "600 K": [0.069, 0.69, 6.9, 61], "900 K": [0.1, 0.66, 6.5, 56]}, "b": {"300 K": [0.032, 0.32, 3.2, 27], "600 K": [0.031, 0.31, 3.1, 26], "900 K": [0.038, 0.29, 2.9, 23]}, "c": {"300 K": [0.036, 0.36, 3.8, 40], "600 K": [0.038, 0.38, 3.9, 38], "900 K": [0.051, 0.38, 3.8, 34]}}, "undoped_seebeck_coefficient_microvolt_per_K": {"600 K": -293, "900 K": -218}, "undoped_seebeck_coefficient_with_scattering_by_density_of_states_microvolt_per_K": {"600 K": -647, "900 K": -449}, "undoped_seebeck_coefficient_by_axis_microvolt_per_K": {"a": {"600 K": -402, "900 K": -286}, "b": {"600 K": -5, "900 K": -71}, "c": {"600 K": -173, "900 K": -143}}, "undoped_conductivity_over_relaxation_time_1e18_per_ohm_m_s": {"600 K": 0.002, "900 K": 0.057}, "undoped_conductivity_over_relaxation_time_by_axis_1e18_per_ohm_m_s": {"a": {"600 K": 0.0038, "900 K": 0.1}, "b": {"600 K": 0.00089, "900 K": 0.027}, "c": {"600 K": 0.0013, "900 K": 0.04}}, "undoped_carriers_of_each_sign_per_cm3": {"600 K": 1.3e+16, "900 K": 3.8e+17}, "fermi_level_below_the_valence_band_top_eV": {"300 K": [-0.09, -0.03, 0.05, 0.28], "600 K": [-0.24, -0.12, 0.02, 0.27], "900 K": [-0.4, -0.22, -0.03, 0.24]}, "conductivity_mass_in_electron_masses": {"300 K": [0.62, 0.61, 0.6, 0.65], "600 K": [0.61, 0.61, 0.61, 0.68], "900 K": [0.64, 0.64, 0.64, 0.74]}, "seebeck_mass_in_electron_masses": {"300 K": [1.3, 1.3, 1.3, 1.2], "600 K": [1.3, 1.3, 1.3, 1.2], "900 K": [1.2, 1.2, 1.2, 1.2]}, "highest_power_factor_over_relaxation_time_1e10_W_per_m_K2_s": {"300 K": 10, "600 K": 27, "900 K": 44}, "doping_at_that_power_factor_per_cm3": {"300 K": 1e+20, "600 K": 3e+20, "900 K": 5e+20}, "seebeck_coefficient_at_that_power_factor_microvolt_per_K": {"300 K": 131, "600 K": 142, "900 K": 151}, "gap_of_these_bands_eV": 0.83}, "ground_state": {"method": "r²SCAN", "program": "dft", "energy_above_hull_meV_per_atom": 30, "magnetic_order": "none"}, "notes_on_the_results": {"notes": ["The undoped crystal's own electrons and holes change the coefficient by 10 μV/K or more up to 10¹⁸ per cm³ at 900 K, and the second set's often at heavier doping and lower temperature too. Those values hang on the gap, and on giving electrons and holes the same relaxation time. r²SCAN usually makes a gap too narrow. HSE06 gives these bands a gap of 1.16 eV.", "The bands have a gap of 0.83 eV, against a gap of 0.83 eV without spin–orbit coupling.", "Within 0.3 eV of their top, the valence bands have maxima at a point near k = (0.28, 0, 0.01) (2 valleys) and at the zone-boundary point k = (0, 0, 1) (one valley). Here k is in the reciprocal axes of the conventional cell. Valleys with a barrier of under 15 meV between them count as one.", "The undoped values hang on the gap, and the coefficient above all on the assumption that electrons and holes have the same relaxation time. At 600 K they hold only for a perfect crystal, since a real one's defects can outnumber so few carriers. At 300 K the gap is too wide for the sums to give them.", "The remaining notes are on the crystal's structure and ground state.", "At its size, the gap in r²SCAN is typically 20 to 40% too narrow, by our tests, and can be under half the real one."]}, "run_times": {"this_property": ["r²SCAN+SOC single point with band energies, 4 runs (6 atoms, 144 k-points): from 15 s (bands at 54 k-points) to 22 s (bands at 91 k-points) on 16 vCPUs (AMD EPYC), summing to 74 s.", "BoltzTraP2, band interpolation and Boltzmann transport (6 atoms, 10 bands, 452 irreducible k-points): 19 s on 4 vCPUs (Intel Xeon).", "BoltzTraP2, band interpolation and search for valleys (6 atoms, 10 bands, 452 irreducible k-points): 14 s on 4 vCPUs (Intel Xeon).", "Together these used 22 vCPU-minutes."]}}